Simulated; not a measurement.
{"formula": "BaSi4O9", "space_group": "P321", "property": "surface energy and band edges", "of": {"face": "(0 1 -1 1)", "terminations": ["O, with SiO2 at 0.22 Å, BaSiO3 at 0.43 Å, SiO2 at 0.83 Å, SiO at 1.15 Å, SiO2 at 1.47 Å, BaSiO3 at 1.87 Å, SiO2 at 2.08 Å, O at 2.29 Å, O at 2.39 Å and Si2O2 at 2.79 Å beneath it as cut", "O, with Si2O2 at 0.40 Å beneath it as cut"]}, "method": {"name": "r²SCAN on a slab, with HSE06 for the band edges that are marked so", "program": "dft", "known_error": "We haven't tested such a face's values against measurement."}, "notes": ["The cut parts groups that share a corner in the crystal, and leaves the bridging O on only one of them. Such a face may bond again in a way that wasn't found, and lie much lower.", "The surface stress is rough: in our test on one face of a metal, it went from 0.8 to 1.9 N/m with the mesh and the thickness.", "The cut parts a slightly buckled plane of atoms, and a face that ends in the whole plane can have very different values.", "The cut breaks 9.1 Si–O (1.61 to 1.80 Å) and 7.4 Ba–O (2.79 to 3.14 Å) bonds per nm², for the two new faces together.", "The slab's two sides differ, so its energy and stress are their means, and any pair of numbers is in the order of the terminations.", "The slab is bare and stoichiometric. A learned potential (PET-OMat) chose its cut and starting positions, from which r²SCAN relaxed it, with its middle held. A reconstruction may have been missed.", "The remaining notes are on the crystal's structure and ground state.", "The measured crystal that matches it was made under high pressure, and may be only metastable at normal pressure.", "A real form can lie above another if it is made at high pressure or temperature. DFT can also misrank two forms, as r²SCAN puts rutile above anatase, and hcp Co above bcc.", "The gap in r²SCAN is typically 20 to 30% too narrow, by our tests."], "caution": "Some of these results are doubtful; see the notes after them.", "structure": {"cell": {"a": 11.266, "c": 4.487}, "sites": [["Ba", "3e", 0.3343, 0, 0], ["Si", "1a", 0, 0, 0], ["Si", "2d", "1/3", "2/3", 0.9032], ["Si", "3f", 0.8188, 0, 0.5], ["Si", "6g", 0.1477, 0.6649, 0.4125], ["O", "3f", 0.5289, 0, 0.5], ["O", "6g", 0.0713, 0.1491, 0.7657], ["O", "6g", 0.1114, 0.7863, 0.33], ["O", "6g", 0.186, 0.6018, 0.1308], ["O", "6g", 0.2586, 0.7406, 0.6759]], "relaxed_in": "r²SCAN", "starting_structure": "a measured one from the Crystallography Open Database", "slab": {"atoms": 210, "thickness_A": 20.4, "surface_cell": {"a": 11.27, "b": 12.13, "gamma": 117.7}}}, "values": {"mean_surface_energy_J_per_m2": 1.36, "ionisation_energy_eV": null, "electron_affinity_eV": null, "mean_tensile_surface_stress_averaged_over_directions_N_per_m": -0.2, "outer_atoms_move_out_from_slab_middle_A": [{"O": 0.31}, {"O": 0.3}]}, "ground_state": {"method": "r²SCAN", "program": "dft", "energy_above_hull_meV_per_atom": 30, "magnetic_order": "none"}, "notes_on_the_results": {"notes": ["Once relaxed, the slab seems to have an electric field inside, which tilts its levels from one face to the other. So its levels are unreliable, and aren't given as values.", "Relaxing forms new Si–O bonds of 1.61 Å in place of severed ones.", "It moves O atoms by up to 2.5 Å, so the values are of a face that has rearranged, and may no longer end as it was cut.", "The slab has next to no gap, because its faces have states of their own or charge passes between them. Moments or a larger reconstruction could open a gap and lower the energy.", "The surface stress isn't converged with thickness: a thinner slab gives 0.3 N/m.", "The remaining notes are on the crystal's structure and ground state.", "The crystal's relaxation began in space group P3 with 42 atoms in the primitive cell, and ended within 0.03 Å of the higher symmetry of space group P321.", "Another structure of this formula, one from the Materials Project in space group P-6c2, lies 21 meV per atom below the crystal."]}, "run_times": {"this_property": ["The learned potential PET-OMat, first guess at the structure, which DFT may not use (42 atoms): 13 s on 4 vCPUs (Intel Xeon).", "The learned potential PET-OMat, screening and relaxations of candidate slabs, 7 runs: from 9 s (at most 128 atoms) to 9.7 min (at most 200 atoms, 5 faces) on 16 vCPUs, summing to 37 min.", "r²SCAN single point, 24 runs: from 23 s (84 atoms, 6 k-points, cell with vacuum) to 19 min (252 atoms, 20 k-points, cell with vacuum) on 16 vCPUs (AMD EPYC), summing to 2.1 h.", "r²SCAN single point, 5 runs (42 atoms): from 30 s (24 k-points) to 52 s (50 k-points) on 4 vCPUs (AMD EPYC), summing to 3.1 min.", "r²SCAN relaxation in a fixed cell, 5 runs (cell with vacuum): from 46 s (84 atoms, 8 k-points, 7 steps) to 14 min (210 atoms, 12 k-points, 11 steps) on 16 vCPUs (AMD EPYC), summing to 24 min.", "r²SCAN single point with band energies, 2 runs (cell with vacuum): 3.4 min (126 atoms, 10 k-points, bands at 26 k-points) and 17 min (210 atoms, 25 k-points, bands at 14 k-points) on 16 vCPUs (AMD EPYC).", "r²SCAN single point with band energies (42 atoms, 20 k-points, bands at 1 k-point): 20 s on 4 vCPUs (AMD EPYC).", "HSE06 single point with band energies (42 atoms, 20 k-points, bands at 1 k-point): 47 s on 16 vCPUs (AMD EPYC).", "HSE06 single point (84 atoms, 6 k-points, cell with vacuum): 22 min on 16 vCPUs (AMD EPYC).", "HSE06 single point (126 atoms, 4 k-points, cell with vacuum): 97 min on 32 vCPUs (AMD EPYC).", "Together these used 113 vCPU-hours.", "These runs were for 8 cuts of its faces together."]}}